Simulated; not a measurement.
{"formula": "TiCo", "space_group": "Pm-3m", "property": "the elastic constants, and the bulk, shear and Young's moduli, in a hybrid", "method": {"name": "small strains in a hybrid, starting from the crystal as relaxed in r²SCANh", "program": "dft", "run_in": "r²SCANh", "in_general": "The crystal is strained slightly along each independent direction, in the hybrid that relaxed it and its own magnetic order. Each cell's atoms are relaxed on a coarse k-mesh, and r²SCAN's change of stress on a fine one corrects for that, except in a magnetic or correlated insulator, or where a strain nearly closes r²SCAN's gap. The moduli are Hill's means at 0 K. The DFT code relaxes the crystal and each strained cell's atoms, and gives the stresses. Our own scripts combine them and fit the constants.", "caveats": ["Those differ slightly, which adds to the error of any difference between the runs, and can by itself fail a check."]}, "caution": "Some of these results are doubtful; see the notes after them.", "values": {"bulk_modulus_in_GPa": 156, "shear_modulus_in_GPa": 106, "Young's_modulus_in_GPa": 259}, "structure": {"cell": {"a": 3.004}, "sites": [["Ti", "1a", 0, 0, 0], ["Co", "1b", 0.5, 0.5, 0.5]], "relaxed_in": "r²SCANh", "starting_structure": "a calculated one from the Materials Project"}, "notes_on_the_results": {"notes": ["The DFT code strained the relaxed crystal in r²SCANh. Its largest moment is 1.68 μB. Its stresses are corrected for a coarse k-mesh by runs of r²SCAN. r²SCAN has next to no gap there, so a second coarse mesh checks that correction. With unscreened exchange a metal's shear constants may be further off. HSE06 is poor for d metals. In a magnetic alloy or element, r²SCANh has several states of the d orbitals, and one of lower symmetry may lie below this one. In our tests in HSE06 one did in four of eight such metals, by 0.04 to 0.21 eV per atom.", "Elastic constants in GPa (atoms relaxed under strains of about 2%): C₁₁ = 286, C₁₂ = 91.1, C₄₄ = 112.", "A polycrystal, by Hill's mean: bulk modulus 156 GPa, shear modulus 106 GPa, Young's modulus 259 GPa, Poisson's ratio 0.22.", "With 2,000 k-points on the coarse mesh in place of 1,458, the bulk and shear moduli are 156 and 106 GPa, and single strains' stiffnesses move by up to 2%.", "Held at r²SCANh's lattice and not its own, and with its atoms relaxed, r²SCAN gives a bulk modulus of 150 GPa and a shear modulus of 87.9 GPa."], "on_the_method": {"caveats": ["The DFT code strained the relaxed crystal in r²SCANh. Its largest moment is 1.68 μB. Its stresses are corrected for a coarse k-mesh by runs of r²SCAN.", "With 2,000 k-points on the coarse mesh in place of 1,458, the bulk and shear moduli are 156 and 106 GPa, and single strains' stiffnesses move by up to 2%.", "r²SCAN has next to no gap there, so a second coarse mesh checks that correction. With unscreened exchange a metal's shear constants may be further off. HSE06 is poor for d metals. In a magnetic alloy or element, r²SCANh has several states of the d orbitals, and one of lower symmetry may lie below this one. In our tests in HSE06 one did in four of eight such metals, by 0.04 to 0.21 eV per atom."]}}, "run_times": {"this_calculation": ["r²SCAN relaxation in a fixed cell for the elastic constants, 3 runs (2 atoms, 27×27×27 k-mesh, spin-polarised, 1 step): 11 to 73 s each on 16 vCPUs, summing to 2.0 min.", "r²SCANh relaxation in a fixed cell for the elastic constants, 3 runs (2 atoms, 1,458 k-points, spin-polarised, 1 step): 4.1 to 4.8 min each on 16 vCPUs (Intel Xeon), summing to 14 min.", "r²SCAN single point for the elastic constants, 5 runs (2 atoms, spin-polarised): from 8 s (1,458 k-points) to 19 s (2,000 k-points) on 4 vCPUs (Intel Xeon), summing to 76 s.", "r²SCAN single point for the elastic constants (2 atoms, 27×27×27 k-mesh, spin-polarised): 36 s on 4 vCPUs (Intel Xeon).", "r²SCAN single point for the elastic constants, 2 runs (2 atoms, 27×27×27 k-mesh, spin-polarised): 20 to 82 s each on 16 vCPUs.", "r²SCANh single point for the elastic constants, 2 runs (2 atoms, 2,000 k-points, spin-polarised): 6.4 to 6.5 min each on 16 vCPUs (Intel Xeon).", "Together these used 8.2 vCPU-hours."]}}